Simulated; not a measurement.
{"formula": "Gd(SH)2Cl", "space_group": "P2_1/m", "property": "effective masses", "method": {"name": "r²SCAN+rVV10 without spin–orbit coupling or phonons, as the bare bands' conductivity masses, averaged over each edge's carriers at 300 K", "program": "The DFT code and BoltzTraP2 26.3.1"}, "notes": ["A carrier's mass is the harmonic mean over directions.", "The distance to the next band is the least at one k-point, among the states within 0.1 eV of the edge.", "A density-of-states mass is that of one band with both spins which would hold as many carriers.", "Spin–orbit coupling on its heavy atoms can change the masses markedly.", "The moments are held in their order, which a real crystal may have lost at 300 K. Another order, even of nearly the same energy, can halve or double a heavy mass.", "Values are capped at 50 mₑ. A heavier mass is only rough, and the interpolation's noise can make it far too light.", "Coordinates of k are in the reciprocal axes of the conventional cell.", "The remaining notes are on the crystal's structure and ground state.", "The gap in r²SCAN+rVV10 is typically 20 to 30% too narrow, by our tests.", "r²SCAN+rVV10 can choose the wrong magnetic order, or give one to a crystal that really has none."], "caution": "Some of these results are doubtful; see the notes after them.", "values": {"electron_mass_mₑ": "over 50", "electron_masses_by_direction_mₑ": {"along b": "over 50", "at 14° from the normal to the bc plane": "over 50", "at 14° from c": "over 50"}, "electron_density_of_states_mass_mₑ": 30, "effective_density_of_conduction_states_at_300_K_per_cm3": 4.2e+21, "conduction_bottom_at": "near k = (0.5, 0.18, 0)", "distance_to_the_next_conduction_band_of_its_spin_eV": 0.0, "distance_to_the_conduction_bottom_of_the_other_spin_eV": 0.09, "hole_mass_mₑ": 1.0, "hole_masses_by_direction_mₑ": {"along b": 0.57, "at 8° from [10−1]": 1.3, "at 10° from [101]": 2.2}, "hole_density_of_states_mass_mₑ": 0.97, "effective_density_of_valence_states_at_300_K_per_cm3": 2.4e+19, "valence_top_at": "Γ", "distance_to_the_next_valence_band_of_its_spin_eV": 0.32, "distance_to_the_valence_top_of_the_other_spin_eV": 0.01}, "structure": {"cell": {"a": 7.546, "b": 4.189, "c": 7.71, "beta": 120.81}, "sites": [["Gd", "2e", 0.1706, 0.25, 0.3359], ["H", "2e", 0.2683, 0.25, 0.8985], ["H", "2e", 0.6271, 0.25, 0.2289], ["S", "2e", 0.101, 0.25, 0.9171], ["S", "2e", 0.8146, 0.25, 0.3973], ["Cl", "2e", 0.5848, 0.25, 0.6924]], "relaxed_in": "r²SCAN+rVV10", "starting_structure": "a calculated one, made by putting other elements into a structure from the Materials Project or the Crystallography Open Database and relaxing it with the learned potential PET-OMat"}, "ground_state": {"method": "r²SCAN+rVV10", "program": "dft", "energy_above_hull_meV_per_atom": 0, "magnetic_order": "ferromagnetic", "kind_of_order_is_decided_in_this_method": false}, "notes_on_the_results": {"notes": ["Electrons, whose edge lies at a point near k = (0.5, 0.18, 0): 70 mₑ along b, 71 at 14° from the normal to the bc plane and 130 at 14° from c, with a harmonic mean of 84. Their density-of-states mass, that of one band with both spins which would hold as many carriers as all their valleys do, is 30.5 mₑ. At the edge's own wavevector, the next band of its spin lies 0.06 eV higher. Among the states within 0.1 eV of the edge, that vertical distance falls to zero. The other spin's edge lies about 0.09 eV higher.", "HSE06 puts the conduction bottom at Γ, so the electrons' masses may differ from these.", "The conduction bottom is probably gadolinium's empty 4f level, as it chiefly was in 161 of the 162 similar crystals with such heavy electrons whose edges we analysed. The electrons' masses then depend strongly on where that level falls, and in one repeat a second code's was nearly three times as heavy.", "The remaining notes are on the crystal's structure and ground state.", "The crystal's strongest bonds, judged by their lengths, formed layers before its relaxation, and now form a three-dimensional network.", "The magnetic order is undecided, since the lowest states are too close to rank with confidence."], "on_the_method": {"known_error": "We have no test on magnets or on bands as narrow as its electrons', whose masses depend strongly on the functional, and whose real carriers often hop as small polarons."}}, "run_times": {"this_property": ["r²SCAN+rVV10 single point with band energies, 6 runs (12 atoms, 200 k-points, spin-polarised): from 13 s (bands at 262 k-points) to 24 s (bands at 297 k-points) on 16 vCPUs, summing to 1.8 min.", "BoltzTraP2, band interpolation and Boltzmann transport (12 atoms, 19 bands, 597 irreducible k-points): 12 s on 4 vCPUs (AMD EPYC).", "Together these used 29 vCPU-minutes."]}}